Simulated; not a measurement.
{"material": "amorphous Hf₅₄Ta₂₅La₂₁ oxide", "nominal_atomic_percent": {"Hf": 17.88, "La": 6.95, "O": 66.89, "Ta": 8.28}, "how_its_cells_were_made": "The learned potential PET-MAD-S 1.6 cooled 6 melts of about 101 atoms (starting temperature 4100 to 4400 K) at 89 to 98 K/ps, with its pressure corrected to DFT's, to 45% of their starting temperature, and then to 300 K in a few ps. VASP, in r²SCAN+rVV10 without spin, then relaxed each glass's atoms and volume at 0 K. Springs kept the hot anions from pairing. So fast a quench leaves more disorder than a real glass has, and the composition may really crystallise or unmix.", "cell": "Number 4 of 6. One cell's values scatter about the glass's.", "atoms_in_the_cell": {"Hf": 18, "La": 7, "O": 69, "Ta": 9}, "structure": {"method": "A learned potential's quench, last relaxed in r²SCAN+rVV10 by our DFT code.", "cubic_cell_side_angstrom": 11.182, "positions_angstrom": {"Hf": [[10.6, 5.6, 10.99], [5.36, 11.16, 3.14], [1.92, 1.82, 3.01], [8.47, 10.09, 2.75], [6.88, 3.68, 7.28], [4.39, 2.39, 9.47], [11.18, 7.45, 3.06], [10.19, 1.92, 1.1], [7.77, 3.95, 10.74], [7.43, 2.15, 4.36], [10.11, 4.5, 5.42], [6.79, 0.75, 11.17], [4.59, 10.34, 7.82], [6.62, 9.2, 6.02], [4.4, 1.93, 5.72], [9.8, 8.97, 5.84], [10.22, 2.92, 8.42], [8.75, 5.13, 2.54]], "La": [[1.3, 0.32, 7.85], [8.87, 6.4, 8.16], [10.02, 9.52, 10.81], [4.8, 6.37, 8.75], [4.94, 3.54, 1.82], [1.97, 4.67, 7.38], [3.25, 8.39, 5.17]], "O": [[8.92, 0.6, 4.03], [3.1, 8.95, 0.65], [8.93, 3.6, 3.87], [9.57, 4.4, 9.68], [0.58, 9.73, 9.33], [1.77, 0.1, 1.92], [10.26, 6.39, 1.64], [10.06, 6.07, 4.15], [8.28, 2.06, 0.36], [8.41, 6.1, 11.03], [10.04, 0.82, 8.04], [3.73, 4.16, 8.79], [0.47, 8.67, 1.42], [1.08, 2.38, 1.11], [5.97, 0.85, 4.91], [5.83, 5.46, 6.8], [6.96, 10.91, 1.73], [8.01, 11.15, 9.76], [3.39, 3.19, 0.03], [10.99, 10.65, 5.79], [5.38, 8.44, 7.66], [10.75, 4.76, 7.4], [2.02, 9.19, 7.12], [3.16, 6.11, 5.72], [3.84, 1.37, 3.64], [2.63, 1.32, 9.74], [2.34, 6.81, 8.58], [10.97, 1.83, 3.09], [8.1, 2.5, 8.73], [7.13, 4.51, 1.43], [1.41, 1.27, 4.89], [1.05, 2.74, 8.43], [5.59, 7.58, 5.04], [6.89, 9.78, 4.01], [7.33, 5.84, 3.81], [10.87, 7.77, 7.08], [3.37, 9.75, 9.33], [3.45, 0.75, 7.07], [1.08, 4.65, 10.45], [8.07, 8.28, 9.58], [8.29, 8.56, 1.3], [9.73, 11.08, 1.36], [1.75, 6.44, 3.27], [10.85, 7.2, 9.75], [5.92, 9.31, 11.04], [8.18, 7.83, 6.31], [4.66, 0.39, 1.02], [10.4, 2.5, 6.07], [8.54, 10.31, 6.56], [3.84, 9.69, 3.1], [9.76, 8.83, 3.84], [2.63, 3.68, 2.79], [5.2, 0.37, 9.67], [9.77, 3.97, 1.1], [6.91, 4.82, 9.04], [6.12, 3.54, 5.16], [4.53, 5.29, 3.56], [3.26, 3.5, 5.52], [8.42, 4.73, 6.5], [5.98, 2.69, 10.75], [1.32, 8.93, 3.84], [0.93, 4.5, 5.04], [10.84, 2.02, 10.34], [6.46, 10.85, 7.48], [7.82, 1.9, 6.42], [5.7, 6.66, 10.88], [5.32, 2.42, 7.59], [4.67, 10.0, 5.79], [6.37, 1.96, 2.67]], "Ta": [[5.83, 5.74, 4.88], [1.07, 8.15, 8.38], [2.1, 9.53, 2.18], [2.57, 5.0, 4.21], [1.61, 2.82, 10.54], [4.28, 10.15, 10.96], [7.23, 7.67, 11.1], [8.13, 0.6, 7.89], [10.69, 1.1, 4.88]]}}, "density": {"method": "The volume that VASP's r²SCAN+rVV10 gave after the learned potential's quench.", "known_error": "It was 4% from the measured density (root mean square) in 45 oxide glasses and dense films.", "g_per_cm3": 8.22}, "thermal_conductivity": {"method": "Calculated by the harmonic theory of Allen and Feldman, in r²SCAN+rVV10 without spin, by our plane-wave PAW DFT code. That relaxed the cell's atoms again at its volume, to 0.003 eV/Å, and found its force constants by perturbation theory, at 500 eV and Γ. They were interpolated to 4×4×4 wavevectors, with the long-ranged forces of the Born charges. A mode's diffusivity sums its couplings to the others by the heat flux, and we gave that sum's delta function a Gaussian's standard deviation of 1 meV, which is four spacings of the lower half of the modes. The modes have Bose–Einstein statistics, and the structure is frozen at every temperature. Anharmonicity, the long free paths of sound waves, any electrons' heat and a film's interfaces are left out.", "known_error": "It usually reads low, and it failed its check on films. For about 55 bulk oxide glasses at room temperature, it gave a median 0.8 of the measured value, and 0.65 to 1.1 for eight in ten. About a quarter of those were measured as diffusivities, which we multiplied by our own heat capacities. For 19 oxide and nitride films the median was 0.8 too, but that range was 0.5 to 1.6, and it predicted the changes between one laboratory's films no better than assuming none. In–Zn and In–Ga–Zn oxides read 0.45 to 0.75, and no oxide of Hf or Zr could be checked. Other temperatures are nearly unchecked, and the cold values can be much lower still, as Si₃N₄'s was at 100 K.", "at_300_k_w_per_m_k": 0.776, "along_x_y_and_z_at_300_k_w_per_m_k": [0.845, 0.743, 0.74], "by_temperature_w_per_m_k": {"100 K": 0.397, "150 K": 0.537, "200 K": 0.643, "250 K": 0.72, "300 K": 0.776, "400 K": 0.847, "500 K": 0.886, "600 K": 0.91}}, "dielectric_response": {"method": "Perturbation theory in r²SCAN+rVV10 by our DFT code, on a shifted 2×2×2 mesh, with the ions' part from the harmonic modes at Γ. One soft mode can dominate that part in a cell.", "known_error": "These weren't themselves checked against measurements. In 356 oxide cells both constants were a median 2% above those of a method in VASP, whose static constant erred by about 25% against measured oxides. That one was 1.6 to 1.8 times too high for five of nine films with much La or Zr, and only 0.4 to 0.6 of the four highest measured constants, those of Nb₂O₅, SrTa₂O₆, LaLuO₃ and a bismuth borate.", "electronic_dielectric_constant": 4.27, "static_dielectric_constant": 19.9, "mean_born_charges_e": {"Hf": 5.07, "La": 4.32, "O": -2.5, "Ta": 5.67}}, "run_times": ["r²SCAN+rVV10 relaxation, perturbation theory with a field and Allen–Feldman sums in our DFT code (103 atoms): 940 s on 16 vCPUs (AMD EPYC)."]}